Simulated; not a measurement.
{"formula": "BaCa2MgTe4", "space_group": "Cmcm", "property": "band gap under pressure", "method": {"name": "r²SCAN+rVV10, from cells of slightly less and more volume with the shape and atoms relaxed, at 0 K", "program": "dft", "known_error": "In our tests of r²SCAN on nine mostly stiff crystals without moments, the gap's dE/d ln V was on average 1.0 eV from the measured one and its dE/dP 7 meV per GPa, though a soft crystal's error per GPa can be many times that."}, "notes": ["The slopes leave out spin–orbit coupling, which can change them.", "The remaining notes are on the crystal's structure and ground state.", "The gap in r²SCAN+rVV10 is typically 20 to 30% too narrow, by our tests.", "With spin–orbit coupling a gap in r²SCAN+rVV10 is usually too narrow, so it needn't be nearer the real one than the gap without."], "values": {"gap_slope_with_pressure_meV_per_GPa": -64.7, "gap_slope_with_log_volume_eV": 2.3, "least_direct_gap_slope_with_log_volume_eV": 1.87, "hydrostatic_bulk_modulus_GPa": 35.5}, "structure": {"cell": {"a": 4.57, "b": 15.316, "c": 15.656}, "sites": [["Ba", "4c", 0, 0.1226, 0.25], ["Ca", "8f", 0, 0.3723, 0.0535], ["Mg", "4c", 0, 0.8479, 0.25], ["Te", "4a", 0, 0, 0], ["Te", "4c", 0, 0.4501, 0.25], ["Te", "8f", 0, 0.2653, 0.616]], "relaxed_in": "r²SCAN+rVV10", "starting_structure": "a calculated one from the Alexandria database"}, "ground_state": {"method": "r²SCAN+rVV10", "program": "dft", "energy_above_hull_meV_per_atom": 46, "band_gap_eV": 1.73, "band_gap_with_spin_orbit_eV": 1.54, "magnetic_order": "none"}, "notes_on_the_results": {"notes": ["With 2% less and more volume (steps of 0.02 in ln V), and the shape and atoms relaxed, the pressure changes by +0.74 and −0.68 GPa, which is a bulk modulus of 35.5 GPa. Each 1% of volume changes a by 0.25%, b by 0.33% and c by 0.41%.", "The r²SCAN+rVV10 gap changes by −48 meV when squeezed and by +44 meV when stretched, so dE/d ln V is 2.30 eV and dE/dP is −64.7 meV per GPa.", "The least direct gap changes by −39 meV when squeezed and by +36 meV when stretched, so its dE/d ln V is 1.87 eV and its dE/dP is −52.6 meV per GPa."]}, "run_times": {"this_property": ["r²SCAN+rVV10 relaxation in a fixed cell, 6 runs (16 atoms, 80 k-points): from 13 s (1 step) to 32 s (3 steps) on 16 vCPUs, summing to 2.3 min.", "r²SCAN+rVV10 single point with band energies, 3 runs (16 atoms, bands at 33 k-points): from 11 s (24 k-points) to 15 s (20 k-points) on 16 vCPUs (AMD EPYC), summing to 40 s.", "Together these used 47 vCPU-minutes."]}}